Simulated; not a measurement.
{"formula": "Mn2Ru5", "space_group": "C2/c", "property": "altermagnetism and spin splitting", "method": {"name": "r²SCAN", "program": "dft", "known_error": "Its classing of a given order agreed with a second analysis for all 137 antiferromagnets in our tests, so it is as sure as the calculated order and structure."}, "notes": ["In the calculated order, spins are opposed in all of the Mn–Mn pairs at 2.66 Å and in none at 2.70 Å. The real crystal's pattern can be another.", "The remaining notes are on the crystal's structure and ground state.", "r²SCAN can give a metal moments that are too large, or that the real one lacks, and can choose the wrong order."], "values": {"is_altermagnet": false, "largest_spin_moment_within_a_sphere_μB": 3.3, "best_other_order_less_best_altermagnet_meV_per_magnetic_atom": -86}, "structure": {"cell": {"a": 8.942, "b": 4.658, "c": 9.185, "beta": 100.68}, "sites": [["Mn", "8f", 0.0728, 0.0805, 0.3928], ["Ru", "4e", 0, 0.5864, 0.25], ["Ru", "8f", 0.1416, 0.4181, 0.0382], ["Ru", "8f", 0.2168, 0.0799, 0.6755]], "relaxed_in": "r²SCAN", "starting_structure": "a calculated one from the Alexandria database"}, "ground_state": {"method": "r²SCAN", "program": "dft", "energy_above_hull_meV_per_atom": 56, "magnetic_order": "antiferromagnetic"}, "notes_on_the_results": {"notes": ["It isn't an altermagnet, since a translation takes one spin's atoms to the other's, which makes the two spins' bands the same at every k-point. Of the orders that were searched, the best altermagnet lies 86 meV per Mn higher. That compares the best order of each sort on the structure and k-points of the search's rougher runs, and so leaves out what each gains by relaxing."]}}